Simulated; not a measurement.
{"formula": "LaCo2In5", "space_group": "Immm", "property": "altermagnetism and spin splitting", "method": {"name": "r²SCAN", "program": "dft", "known_error": "Its classing of a given order agreed with a second analysis for all 137 antiferromagnets in our tests, so it is as sure as the calculated order and structure."}, "notes": ["The remaining notes are on the crystal's structure and ground state.", "r²SCAN puts the magnetic metals Cr, Fe and Co too low in energy beside many of their compounds, so one that has been made can seem unstable, most of all where that element is among its competing phases.", "r²SCAN can give a metal moments that are too large, or that the real one lacks, and can choose the wrong order."], "structure": {"cell": {"a": 4.305, "b": 7.731, "c": 10.472}, "sites": [["La", "2a", 0, 0, 0], ["Co", "4j", 0.5, 0, 0.2563], ["In", "2d", 0.5, 0, 0.5], ["In", "8l", 0, 0.1947, 0.3423]], "relaxed_in": "r²SCAN", "starting_structure": "a guess, made by putting other elements into a structure that a learned potential had relaxed, and scaling its cell"}, "values": {"is_altermagnet": false, "largest_spin_moment_within_a_sphere_μB": 1.33}, "ground_state": {"method": "r²SCAN", "program": "dft", "energy_above_hull_meV_per_atom": 125, "magnetic_order": "antiferromagnetic"}, "notes_on_the_results": {"notes": ["In the calculated order, spins are opposed in all of the Co–Co pairs at 4.31 Å and in half at 4.43 Å. The real crystal's pattern can be another.", "It isn't an altermagnet, since a translation takes one spin's atoms to the other's, which makes the two spins' bands the same at every k-point. None of the orders that were searched is one."]}}